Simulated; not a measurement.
{"formula": "ZnP2", "space_group": "P4_32_12", "property": "point defect", "of": {"defect": "N on P's site", "site": ["P", "8b", 0.0087, 0.0178, 0.374]}, "method": {"name": "HSE06 supercell at one k-point, with the atoms held where r²SCAN left them after a search in PBEsol, and corrected for its size", "program": "VASP 6.6.1, with our DFT code for the band gap and the permittivities, and pydefect 0.10.1 for the correction", "known_error": "This sort of defect wasn't checked systematically, but donors' levels deeper than 0.1 eV were 0.3 eV from measured ones on average, and anion vacancies' 0.5 eV."}, "notes": ["An electron that might trap itself beside it wasn't sought. Only the nearest neighbours are listed, so longer bonds may be left out.", "The remaining notes are on the crystal's structure and ground state.", "The gap in r²SCAN is typically 20 to 30% too narrow, by our tests."], "values": {"host_band_gap_eV": 2.15, "stable_charges": [0], "transition_levels": []}, "structure": {"cell": {"a": 5.059, "c": 18.432}, "sites": [["Zn", "8b", 0.1374, 0.3457, 0.1991], ["P", "8b", 0.0087, 0.0178, 0.374], ["P", "8b", 0.1808, 0.6967, 0.441]], "relaxed_in": "r²SCAN", "starting_structure": "a measured one from the Crystallography Open Database"}, "ground_state": {"method": "r²SCAN", "program": "our DFT code", "energy_above_hull_meV_per_atom": 0, "magnetic_order": "none"}, "notes_on_the_results": {"notes": ["Charges from +2 to −2 were calculated, in a supercell of 96 atoms whose images lie 10.1 Å apart. There, at one mean-value k-point, away from Γ, VASP relaxed 17 defect structures with PBEsol, and then, with r²SCAN, the best at each charge that the defect held. A relaxation stops, often at its first step in the second functional, once it is predicted to gain under 4 meV more in the first or 8 meV in the second, and that gain is counted. One that runs out of steps may have up to 50 meV left. The size correction (after Kumagai and Oba) uses a static permittivity of 9.5 to 10.2 by axis. Of two sites it is on the one that is lowest at a charge of 0, by 0.21 eV in PBEsol. Its other charges were started only there, and on another site its levels may differ.", "VASP then ran HSE06 on three of the defect's structures and on the perfect cell, with the atoms held. Those are the states that were stable in r²SCAN or might become so, and the hybrid hasn't tested any other charge. The valence-band top is the perfect cell's highest level, moved by r²SCAN's step from its k-point to the true top, and the gap of 2.1 eV is HSE06's by our DFT code.", "The defect is neutral at every Fermi level, with no level found in the gap. No positive state was found to be stable in the gap (though the crossing (+1/0) lies only 0.17 eV inside the valence band). No negative state was found to be stable in the gap (though the crossing (0/−2) lies only 0.28 eV inside the conduction band).", "Counting from the valence-band top, the study from r²SCAN's energies, in the same gap, has no level in the gap.", "At a charge of 0, it has 2 P at 1.77 to 1.81 Å and 2 Zn at 2.21 Å, where P had 2 P at 2.17 to 2.22 Å and 2 Zn at 2.38 Å."]}, "run_times": {"this_property": ["Our DFT code, r²SCAN single point (24 atoms, 32 k-points): 16 s on 4 vCPUs (AMD EPYC).", "Our DFT code, HSE06 single point with band energies (24 atoms, 36 k-points, bands at 1 k-point): 2.8 min on 16 vCPUs (AMD EPYC).", "Our DFT code, r²SCAN single point with band energies (24 atoms, 36 k-points, bands at 4 k-points): 17 s on 4 vCPUs (AMD EPYC).", "Our DFT code, r²SCAN DFPT Γ-point phonons, permittivity and Born charges with their ground state (24 atoms, 32 k-points, further k-points of its own for the field's response): 2.4 min on 16 vCPUs (AMD EPYC).", "pydefect, finite-size charge corrections, 19 runs: 2 to 4 s each on 4 vCPUs (AMD EPYC), summing to 49 s.", "Its runs, timed or not, include those on the perfect crystal, and the semilocal search for the defect's structures."]}}